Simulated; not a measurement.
{"material": "Pa-3 PdAs₂(111) on P6₃/mmc Hf(0001)", "family": "joints between two conductors", "design": {"substrate": "Hf", "film": "PdAs2", "fit": 1}, "method": "One abrupt interface between two stoichiometric slabs in vacuum, at 0 K, with the film strained to the substrate. Indices are on the axes of each space group's standard setting. Each crystal was relaxed beforehand in r²SCAN+rVV10 in VASP. The learned potential PET-MAD ranked its faces and endings, and with D3 chose the arrangement, and but for magnetic metals and some other magnets set the film's thinning and inner displacements and each slab's far face, which DFT holds as they are. r²SCAN+rVV10 in our DFT code (PAW, 480 eV, dipole correction) relaxed up to 6 Å on each side of the interface, and the same atoms of each slab alone, for up to three pairs of endings. The values are those of the pair with the highest work of separation less the cost of its two cuts, which is the potential's less what the bare slabs gain in DFT.", "check_against_measurements": {"summary": "The works were compared with published values for 30 pairs. The 6 pairs of solid elements, whose values rest on estimated surface energies, were 0.27 J/m² off (root mean square), but the 24 of a metal on a carbide, nitride or boride, mostly measured as liquid drops and then raised by 28% (the median by which the solid metals' calculated surface energies exceed their liquids' measured surface tensions), were 1.3 J/m² too high on average, and their differences hardly beat predicting none (1.15 against 1.26 J/m²). The work functions of 41 faces, nearly all of elements, were 0.31 eV off, and 0.11 eV too low on average. Works between other compounds, and the distance, are unchecked. About a fifth of the library was added after this comparison: most of its magnets, ordered alloys and semimetals, every crystal of over 24 atoms, and those with Pr, Nd or a noble gas.", "properties": {"work of separation": {"bar": "missed, with an error in a change of 1.18 J/m², against a bar of 0.45 and 1.44 for predicting no change", "least_change_taken_as_resolved": "1.45 J/m²"}, "contact potential": {"bar": "missed, with an error in a change of 0.41 eV, against a bar of 0.30 and 0.82 for predicting no change", "least_change_taken_as_resolved": "0.45 eV"}}}, "warnings": ["Nothing tests how far the two crystals would react in time, or whether this interface could be grown. Other faces, endings or oxygen contents can give very different values."], "caution": "Some of these results are doubtful; see the notes after them.", "substrate": {"formula": "Hf", "space_group": "P6_3/mmc", "lattice_lengths_A": [3.183, 3.183, 5.022], "face": "(0001)", "cells_in_the_ending": 1, "outer_planes_before_relaxing": "Hf, Hf at 2.5 Å", "bare_work_function_eV": 4.62}, "film": {"formula": "PdAs2", "space_group": "Pa-3", "lattice_lengths_A": [6.01, 6.01, 6.01], "face": "(111)", "cells_in_the_ending": 1, "outer_planes_before_relaxing": "As₃, As at 0.8 Å, Pd₄ at 1.3 Å, As at 1.9 Å", "on_the_relaxed_bare_face": "each element's outermost atom lies at a depth of 0.0 Å for As and 2.1 Å for Pd", "note": "The lattice lengths are the unstrained crystal's, and the bare levels the strained film's.", "bare_work_function_eV": 4.88}, "fit": "1 cell of PdAs₂(111) on 7 of Hf(0001), with [1-10] along [5-4-10], in 61.4 Å² and 83 atoms; the film is strained by −0.9% and −0.9% in the plane and +1.0% along its normal", "values": {"work_of_separation_J_per_m2": 3.77, "shortest_distance_across_A": 2.54, "contact_potential_eV": 0.25}, "standard_errors": {"work_of_separation_J_per_m2": 0.07, "contact_potential_eV": 0.03, "shortest_distance_across_A": 0.02}, "definitions": {"work_of_separation_J_per_m2": "The energy to part the interface into two relaxed slabs, with the film still strained.", "shortest_distance_across_A": "The shortest distance between an atom of the substrate and one of the film.", "contact_potential_eV": "The film's work function less the substrate's, on the bare faces that join.", "standard_errors": "Rough allowances for tied endings, a field in a slab, charge in r²SCAN's bands or a semimetal's gap on the k-mesh. They aren't statistical, and leave out the method's own error."}, "search": ["the learned potential PET-MAD, with D3's dispersion, relaxed 96 placings of 3 pairs of endings, and has a work of separation of 4.01 J/m² for this one", "Hf ends, before relaxing and in one cell of its face, in Hf, Hf at 2.5 Å", "PdAs₂ ends, before relaxing and in one cell of its face, in As₃, As at 0.8 Å, Pd₄ at 1.3 Å, As at 1.9 Å"], "other_endings": ["in the same DFT with PdAs₂ ending in As₃, As₃ at 0.8 Å, As at 1.6 Å, Pd₄ at 2.1 Å, which ranks 0.06 J/m² behind: contact potential +0.32 eV and work of separation 3.63 J/m², with a bare work function of 4.94 eV for PdAs₂ and As–Hf nearest across (its joined cell's furthest atom, of Hf, moved 0.50 Å)", "in the same DFT with PdAs₂ ending in As, Pd₄ at 0.5 Å, As at 1.0 Å, As₃ at 1.9 Å, which ranks 0.28 J/m² behind: contact potential −0.11 eV and work of separation 3.41 J/m², with a bare work function of 4.52 eV for PdAs₂ and Pd–Hf nearest across (its joined cell's furthest atom, of As, moved 0.32 Å)", "another pair of endings ties with the first, in this ranking or in the potential's alone, so its values could have come first"], "bonding": "shortest distance across 2.54 Å (As–Hf, the film's atom first); contacts within 1.17 times their covalent radii and 0.7 Å of both atoms' shortest: As–Hf 26.1 per nm² at 2.54–3.21 Å, Pd–Hf 9.8 per nm² at 3.18–3.28 Å", "structure": {"cell_A": [[-1.591, 8.269, 0.0], [-6.365, -5.513, 0.0], [0.0, 0.0, 38.4]], "symbols": "Hf Hf Hf Hf Hf Hf Hf Hf Hf Hf Hf Hf Hf Hf Hf Hf Hf Hf Hf Hf Hf Hf Hf Hf Hf Hf Hf Hf Hf Hf Hf Hf Hf Hf Hf As As As As Pd Pd Pd Pd As As As As As As As As Pd Pd Pd Pd As As As As As As As As Pd Pd Pd Pd As As As As As As As As Pd Pd Pd Pd As As As As", "substrate_atoms": 35, "positions_from_the_learned_potential_A": [[-3.19, -1.84, 6.72], [-4.77, -0.92, 9.14], [-3.18, -1.84, 11.71], [-4.85, -0.87, 14.31], [-3.06, -1.76, 16.63], [-4.78, 0.92, 6.72], [-6.37, 1.84, 9.14], [-4.77, 0.92, 11.71], [-6.28, 1.88, 14.31], [-4.78, 0.92, 17.52], [-1.59, 0.92, 6.72], [-3.18, 1.84, 9.14], [-1.59, 0.92, 11.71], [-3.18, 1.74, 14.31], [-1.45, 0.69, 16.71], [-3.19, 3.67, 6.72], [-4.77, 4.59, 9.14], [-3.18, 3.68, 11.71], [-4.79, 4.65, 14.17], [-3.31, 3.74, 16.63], [-6.37, 3.67, 6.72], [-6.37, -3.68, 9.14], [-6.37, 3.68, 11.71], [-6.37, -3.68, 14.26], [-6.24, 3.92, 16.71], [-6.37, -1.84, 6.72], [-1.59, 4.59, 9.14], [-6.37, -1.84, 11.71], [-1.62, 4.55, 14.17], [-6.63, -1.84, 16.7], [-1.59, 6.43, 6.72], [-1.59, -0.92, 9.14], [-1.59, 6.43, 11.71], [-1.54, -0.93, 14.17], [-1.59, 6.28, 16.63], [-5.8, -1.43, 31.23], [-6.28, 2.99, 31.23], [-2.24, 1.19, 31.23], [-4.78, 0.91, 31.68], [-6.37, -3.68, 30.19], [-3.3, -0.83, 30.18], [-7.01, 0.51, 30.18], [-4.0, 3.06, 30.19], [-3.18, 5.51, 29.85], [-7.48, 2.54, 28.88], [-2.02, 2.44, 28.88], [-4.83, -2.24, 28.88], [-5.23, 2.98, 28.05], [-2.76, 0.28, 28.05], [-6.33, -0.51, 28.05], [-3.18, 5.51, 27.37], [-4.77, 0.92, 26.7], [-1.6, 3.69, 26.69], [-3.96, -3.23, 26.69], [-0.81, -0.47, 26.69], [-6.36, -3.68, 26.16], [-4.3, -1.13, 25.35], [-6.79, 1.53, 25.35], [-3.23, 2.35, 25.35], [-2.06, -0.71, 24.54], [-1.17, 4.89, 24.54], [-4.72, 4.07, 24.54], [-6.36, -3.68, 23.73], [-3.18, 5.51, 23.21], [-6.36, 2.75, 23.18], [-2.39, 1.37, 23.18], [-5.57, -1.38, 23.18], [-4.77, 0.92, 22.64], [-2.76, 3.46, 21.85], [-3.57, -2.1, 21.85], [-1.62, 6.9, 21.85], [-6.89, -1.62, 21.06], [-5.92, 4.02, 21.05], [-1.51, 0.35, 21.05], [-4.77, 0.92, 20.2], [-6.36, -3.68, 19.72], [-3.13, -0.9, 19.67], [-7.17, 0.4, 19.67], [-4.02, 3.25, 19.67], [-3.18, 5.51, 18.83], [-7.31, 2.48, 18.48], [-2.14, 2.34, 18.48], [-4.86, -2.06, 18.48]], "relaxed_positions_A": [[-3.19, -1.84, 6.72], [-4.77, -0.92, 9.14], [-3.18, -1.84, 11.71], [-4.88, -0.86, 14.31], [-3.08, -1.76, 16.55], [-4.78, 0.92, 6.72], [-6.37, 1.84, 9.14], [-4.77, 0.92, 11.71], [-6.27, 1.9, 14.32], [-4.78, 0.91, 17.42], [-1.59, 0.92, 6.72], [-3.18, 1.84, 9.14], [-1.59, 0.92, 11.71], [-3.16, 1.71, 14.28], [-1.49, 0.68, 16.73], [-3.19, 3.67, 6.72], [-4.77, 4.59, 9.14], [-3.18, 3.68, 11.71], [-4.82, 4.65, 14.15], [-3.31, 3.7, 16.55], [-6.37, 3.67, 6.72], [-6.37, -3.68, 9.14], [-6.37, 3.68, 11.71], [-6.38, -3.67, 14.27], [-6.23, 3.9, 16.72], [-6.37, -1.84, 6.72], [-1.59, 4.59, 9.14], [-6.37, -1.84, 11.71], [-1.63, 4.53, 14.14], [-6.63, -1.82, 16.72], [-1.59, 6.43, 6.72], [-1.59, -0.92, 9.14], [-1.59, 6.43, 11.71], [-1.51, -0.92, 14.14], [-1.58, 6.3, 16.56], [-5.81, -1.44, 31.18], [-6.29, 2.98, 31.18], [-2.24, 1.18, 31.18], [-4.78, 0.9, 31.63], [-6.38, -3.69, 30.14], [-3.3, -0.84, 30.14], [-7.02, 0.5, 30.14], [-4.0, 3.05, 30.14], [-3.18, 5.5, 29.8], [-7.48, 2.53, 28.83], [-2.03, 2.43, 28.83], [-4.83, -2.25, 28.83], [-5.23, 2.97, 28.01], [-2.77, 0.27, 28.0], [-6.34, -0.52, 28.0], [-3.19, 5.5, 27.33], [-4.78, 0.9, 26.66], [-1.6, 3.68, 26.64], [-3.97, -3.24, 26.64], [-0.81, -0.48, 26.64], [-6.37, -3.69, 26.11], [-4.31, -1.14, 25.3], [-6.79, 1.52, 25.3], [-3.24, 2.34, 25.3], [-2.07, -0.72, 24.49], [-1.18, 4.88, 24.5], [-4.73, 4.06, 24.5], [-6.37, -3.69, 23.69], [-3.19, 5.5, 23.16], [-6.38, 2.74, 23.14], [-2.39, 1.37, 23.14], [-5.57, -1.39, 23.14], [-4.78, 0.91, 22.59], [-2.78, 3.46, 21.78], [-3.57, -2.09, 21.78], [-1.63, 6.88, 21.79], [-6.89, -1.64, 21.03], [-5.93, 4.0, 21.04], [-1.52, 0.36, 21.03], [-4.78, 0.91, 20.13], [-6.36, -3.69, 19.71], [-3.11, -0.86, 19.6], [-7.15, 0.35, 19.62], [-4.08, 3.24, 19.6], [-3.19, 5.51, 18.77], [-7.37, 2.46, 18.49], [-2.13, 2.4, 18.48], [-4.82, -2.12, 18.48]], "largest_force_eV_per_A": 0.037}, "notes_on_the_results": {"warnings": ["Alone, the slab of PdAs₂ has rearranged, moving an atom of As by 2.0 Å. Its bare levels are that slab's, and the work is measured against it."]}, "run_times": ["structure search with the learned potential PET-MAD and D3 (83 atoms): 263 s on 16 vCPUs (AMD EPYC).", "r²SCAN+rVV10 relaxation of a slab in our DFT code, 7 runs (35 to 83 atoms): 46 to 342 s each on 16 vCPUs (AMD EPYC, Intel Xeon).", "r²SCAN+rVV10 single point of a slab in our DFT code, 7 runs (35 to 83 atoms): 96 to 947 s each on 16 vCPUs (AMD EPYC, Intel Xeon)."]}